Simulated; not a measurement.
{"formula": "C18H16Cl2N4O2S2", "space_group": "P-1", "property": "effective masses", "method": {"name": "r²SCAN+rVV10 without spin–orbit coupling or phonons, as the bare bands' conductivity masses, averaged over each edge's carriers at 300 K", "program": "The DFT code and BoltzTraP2 26.3.1"}, "notes": ["A carrier's mass is the harmonic mean over directions.", "The distance to the next band is the least at one k-point, among the states within 0.1 eV of the edge.", "Values are capped at 50 mₑ. A heavier mass is only rough, and the interpolation's noise can make it far too light.", "Coordinates of k are in the reciprocal axes of the conventional cell.", "The remaining notes are on the crystal's structure and ground state.", "In a crystal of molecules, the gap in r²SCAN+rVV10 was typically 35 to 45% narrower than by G₀W₀ in our tests."], "caution": "Some of these results are doubtful; see the notes after them.", "values": {"electron_mass_mₑ": 2.7, "electron_masses_by_direction_mₑ": {"at 4° from [10−1]": 1.1, "at 26° from [1−11]": 6.6, "at 20° from the normal to the ac plane": 18}, "electron_density_of_states_mass_mₑ": 4.4, "effective_density_of_conduction_states_at_300_K_per_cm3": 2.3e+20, "conduction_bottom_at": "zone-boundary point k = (−0.5, 0.5, 0.5)", "distance_to_the_next_conduction_band_eV": 0.3, "hole_mass_mₑ": 7.5, "hole_masses_by_direction_mₑ": {"at 9° from [110]": 3.7, "at 12° from [1−10]": 7.8, "at 2° from the normal to the ab plane": "over 50"}, "hole_density_of_states_mass_mₑ": 8.4, "effective_density_of_valence_states_at_300_K_per_cm3": 6.1e+20, "valence_top_at": "Γ", "distance_to_the_next_valence_band_eV": 0.07}, "structure": {"cell": {"a": 5.954, "b": 8.637, "c": 8.967, "alpha": 89.29, "beta": 92.21, "gamma": 94.24}, "sites": [["C", "2i", 0.0138, 0.3044, 0.1186], ["C", "2i", 0.0455, 0.9322, 0.5452], ["C", "2i", 0.0515, 0.8015, 0.9924], ["C", "2i", 0.0565, 0.4804, 0.7155], ["C", "2i", 0.1414, 0.6008, 0.8239], ["C", "2i", 0.1969, 0.2955, 0.5367], ["C", "2i", 0.274, 0.811, 0.0468], ["C", "2i", 0.3645, 0.6133, 0.8791], ["C", "2i", 0.4303, 0.7176, 0.9915], ["H", "2i", 0.033, 0.0767, 0.3468], ["H", "2i", 0.0678, 0.1243, 0.9628], ["H", "2i", 0.1269, 0.7429, 0.4095], ["H", "2i", 0.1851, 0.3132, 0.1646], ["H", "2i", 0.2277, 0.9517, 0.562], ["H", "2i", 0.3655, 0.4916, 0.6173], ["H", "2i", 0.3991, 0.2749, 0.9619], ["H", "2i", 0.4873, 0.5391, 0.8383], ["O", "2i", 0.1421, 0.5696, 0.2908], ["N", "2i", -0.0014, 0.2133, 0.533], ["N", "2i", 0.2173, 0.4254, 0.6268], ["S", "2i", 0.4211, 0.2519, 0.4416], ["Cl", "2i", 0.3584, 0.9412, 0.1866]], "relaxed_in": "r²SCAN+rVV10", "starting_structure": "a measured one from the Crystallography Open Database"}, "ground_state": {"method": "r²SCAN+rVV10", "program": "dft", "energy_above_hull_meV_per_atom": 242, "magnetic_order": "none"}, "notes_on_the_results": {"notes": ["Holes, whose edge lies at Γ: 3.74 mₑ at 9° from [110], 7.83 at 12° from [1−10] and 140 at 2° from the normal to the ab plane, with a harmonic mean of 7.46. Their density-of-states mass, with all bands and valleys, is 8.35 mₑ. At the edge's own wavevector, the next band lies 0.21 eV lower. Among the states within 0.1 eV of the edge, that vertical distance falls to about 0.07 eV.", "The remaining notes are on the crystal's structure and ground state.", "Its volume ends 6% smaller than in the measured structure from which it began. The calculation leaves out thermal and zero-point expansion."], "on_the_method": {"known_error": "We have no test on crystals of molecules or on bands as narrow as its holes', whose masses depend strongly on the functional, and whose real carriers often hop as small polarons."}}, "run_times": {"this_property": ["r²SCAN+rVV10 single point with band energies, 6 runs (44 atoms, 24 k-points): from 6 s (bands at 2 k-points) to 30 s (bands at 291 k-points) on 16 vCPUs (AMD EPYC), summing to 2.2 min.", "BoltzTraP2, band interpolation and Boltzmann transport (44 atoms, 6 bands, 580 irreducible k-points): 4 s on 4 vCPUs (AMD EPYC).", "Together these used 36 vCPU-minutes."]}}